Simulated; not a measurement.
{"material": "P6₃/mmc NiSb(10-11) on Fm-3m PaAs(100)", "family": "joints between two conductors", "design": {"substrate": "PaAs", "film": "NiSb", "fit": 1}, "method": "One abrupt interface between two stoichiometric slabs in vacuum, at 0 K, with the film strained to the substrate. Indices are on the axes of each space group's standard setting. Each crystal was relaxed beforehand in r²SCAN+rVV10 in VASP. The learned potential PET-MAD ranked its faces and endings, and with D3 chose the arrangement, and but for magnetic metals and some other magnets set the film's thinning and inner displacements and each slab's far face, which DFT holds as they are. r²SCAN+rVV10 in our DFT code (PAW, 480 eV, dipole correction) relaxed up to 6 Å on each side of the interface, and the same atoms of each slab alone, for up to three pairs of endings. The values are those of the pair with the highest work of separation less the cost of its two cuts, which is the potential's less what the bare slabs gain in DFT.", "check_against_measurements": {"summary": "The works were compared with published values for 30 pairs. The 6 pairs of solid elements, whose values rest on estimated surface energies, were 0.27 J/m² off (root mean square), but the 24 of a metal on a carbide, nitride or boride, mostly measured as liquid drops and then raised by 28% (the median by which the solid metals' calculated surface energies exceed their liquids' measured surface tensions), were 1.3 J/m² too high on average, and their differences hardly beat predicting none (1.15 against 1.26 J/m²). The work functions of 41 faces, nearly all of elements, were 0.31 eV off, and 0.11 eV too low on average. Works between other compounds, and the distance, are unchecked. About a fifth of the library was added after this comparison: most of its magnets, ordered alloys and semimetals, every crystal of over 24 atoms, and those with Pr, Nd or a noble gas.", "properties": {"work of separation": {"bar": "missed, with an error in a change of 1.18 J/m², against a bar of 0.45 and 1.44 for predicting no change", "least_change_taken_as_resolved": "1.45 J/m²"}, "contact potential": {"bar": "missed, with an error in a change of 0.41 eV, against a bar of 0.30 and 0.82 for predicting no change", "least_change_taken_as_resolved": "0.45 eV"}}}, "warnings": ["Nothing tests how far the two crystals would react in time, or whether this interface could be grown. Other faces, endings or oxygen contents can give very different values."], "substrate": {"formula": "PaAs", "space_group": "Fm-3m", "lattice_lengths_A": [5.767, 5.767, 5.767], "face": "(100)", "cells_in_the_ending": 1, "outer_planes_before_relaxing": "PaAs, PaAs at 2.9 Å", "on_the_relaxed_bare_face": "each element's outermost atom lies at a depth of 0.0 Å for As and 0.4 Å for Pa", "bare_work_function_eV": 3.3}, "film": {"formula": "NiSb", "space_group": "P6_3/mmc", "lattice_lengths_A": [3.915, 3.915, 5.102], "face": "(10-11)", "cells_in_the_ending": 1, "outer_planes_before_relaxing": "Ni, NiSb at 1.3 Å, Sb at 1.6 Å, Ni at 2.8 Å", "on_the_relaxed_bare_face": "each element's outermost atom lies at a depth of 0.0 Å for Ni and 0.7 Å for Sb", "note": "The lattice lengths are the unstrained crystal's, and the bare levels the strained film's.", "bare_work_function_eV": 4.52}, "fit": "2 cells of NiSb(10-11) on 3 of PaAs(100), with [1-210] along [011], in 49.9 Å² and 64 atoms; the film is strained by +4.2% and −0.1% in the plane and −1.4% along its normal", "values": {"work_of_separation_J_per_m2": 2.18, "shortest_distance_across_A": 2.47, "contact_potential_eV": 1.22}, "standard_errors": {}, "definitions": {"work_of_separation_J_per_m2": "The energy to part the interface into two relaxed slabs, with the film still strained.", "shortest_distance_across_A": "The shortest distance between an atom of the substrate and one of the film.", "contact_potential_eV": "The film's work function less the substrate's, on the bare faces that join."}, "search": ["the learned potential PET-MAD, with D3's dispersion, relaxed 32 placings of 2 pairs of endings, and has a work of separation of 2.37 J/m² for this one", "PaAs ends, before relaxing and in one cell of its face, in PaAs, PaAs at 2.9 Å", "NiSb ends, before relaxing and in one cell of its face, in Ni, NiSb at 1.3 Å, Sb at 1.6 Å, Ni at 2.8 Å"], "other_endings": ["in the same DFT with NiSb ending in NiSb, Sb at 0.5 Å, Ni at 1.6 Å, NiSb at 2.9 Å, which ranks 0.23 J/m² behind: contact potential +1.41 eV and work of separation 1.94 J/m², with a bare work function of 4.71 eV for NiSb and Sb–Pa nearest across (its joined cell's furthest atom, of Pa, moved 0.33 Å)"], "bonding": "shortest distance across 2.47 Å (Ni–As, the film's atom first); contacts within 1.17 times their covalent radii and 0.7 Å of both atoms' shortest: Ni–As 10.0 per nm² at 2.47–2.72 Å, Ni–Pa 10.0 per nm² at 2.70–2.97 Å, Sb–As 2.0 per nm² at 2.92 Å, Sb–Pa 4.0 per nm² at 3.11–3.35 Å", "structure": {"cell_A": [[4.078, 0.0, 0.0], [0.0, 12.235, 0.0], [0.0, 0.0, 38.4]], "symbols": "Pa As Pa As Pa As Pa As Pa As Pa As Pa As Pa As Pa As Pa As Pa As Pa As Sb Ni Sb Ni Sb Ni Sb Ni Sb Ni Sb Ni Sb Ni Sb Ni Sb Ni Sb Ni Sb Ni Sb Ni Sb Ni Sb Ni Sb Ni Sb Ni Sb Ni Sb Ni Sb Ni Sb Ni", "substrate_atoms": 24, "positions_from_the_learned_potential_A": [[2.05, 2.02, 8.0], [0.0, 12.2, 7.63], [0.01, 12.23, 10.63], [2.05, 2.04, 10.74], [2.04, 2.06, 13.6], [0.0, 0.0, 13.44], [4.08, 0.09, 16.25], [2.03, 2.07, 16.6], [2.05, 6.09, 8.0], [0.0, 4.05, 7.63], [0.01, 4.08, 10.63], [2.05, 6.12, 10.74], [2.05, 6.14, 13.56], [0.0, 4.1, 13.45], [4.07, 4.06, 16.26], [2.02, 6.08, 16.46], [2.05, 10.17, 8.0], [0.0, 8.13, 7.63], [0.01, 8.16, 10.63], [2.05, 10.2, 10.74], [2.05, 10.2, 13.61], [0.0, 8.17, 13.58], [4.08, 8.12, 16.48], [2.03, 10.25, 16.54], [2.08, 4.92, 30.77], [2.08, 9.45, 30.38], [0.04, 7.92, 30.4], [0.04, 5.54, 29.18], [2.08, 9.3, 27.94], [0.04, 7.65, 27.79], [2.08, 5.96, 27.63], [0.04, 9.76, 26.37], [0.04, 7.44, 25.22], [2.08, 5.77, 25.01], [2.08, 10.21, 24.8], [2.08, 7.89, 23.62], [2.08, 5.55, 22.46], [2.08, 10.0, 22.24], [0.04, 8.34, 22.05], [0.05, 6.06, 20.91], [2.07, 9.76, 19.7], [0.05, 8.08, 19.3], [2.09, 6.49, 19.33], [0.01, 10.24, 18.09], [0.04, 11.03, 30.77], [0.04, 3.33, 30.38], [2.08, 1.8, 30.4], [2.08, 11.65, 29.18], [0.04, 3.18, 27.94], [2.08, 1.54, 27.79], [0.04, 12.07, 27.63], [2.08, 3.65, 26.37], [2.08, 1.32, 25.22], [0.04, 11.88, 25.01], [0.04, 4.1, 24.8], [0.04, 1.77, 23.62], [0.03, 11.68, 22.44], [0.04, 3.88, 22.2], [2.07, 2.23, 22.0], [2.07, 12.14, 20.87], [0.03, 3.68, 19.64], [2.07, 2.01, 19.37], [0.03, 0.35, 19.34], [2.05, 4.2, 18.08]], "relaxed_positions_A": [[2.05, 2.02, 8.0], [0.0, 12.2, 7.63], [0.01, 12.23, 10.63], [2.05, 2.04, 10.74], [2.05, 2.02, 13.61], [0.01, -0.02, 13.46], [4.09, 0.04, 16.29], [2.05, 2.01, 16.66], [2.05, 6.09, 8.0], [0.0, 4.05, 7.63], [0.01, 4.08, 10.63], [2.05, 6.12, 10.74], [2.05, 6.1, 13.55], [0.01, 4.07, 13.48], [4.09, 4.01, 16.34], [2.05, 6.05, 16.45], [2.05, 10.17, 8.0], [0.0, 8.13, 7.63], [0.01, 8.16, 10.63], [2.05, 10.2, 10.74], [2.05, 10.18, 13.61], [0.01, 8.14, 13.59], [4.09, 8.11, 16.54], [2.05, 10.21, 16.59], [2.07, 4.95, 30.84], [2.07, 9.48, 30.45], [0.03, 7.95, 30.47], [0.03, 5.57, 29.25], [2.07, 9.33, 28.01], [0.03, 7.68, 27.87], [2.06, 5.99, 27.71], [0.03, 9.8, 26.45], [0.03, 7.47, 25.29], [2.07, 5.8, 25.08], [2.07, 10.24, 24.88], [2.07, 7.92, 23.69], [2.07, 5.6, 22.5], [2.07, 10.05, 22.33], [0.03, 8.38, 22.12], [0.03, 6.08, 20.95], [2.07, 9.82, 19.77], [0.03, 8.14, 19.51], [2.07, 6.6, 19.32], [0.03, 10.25, 18.19], [0.03, 11.06, 30.84], [0.03, 3.36, 30.45], [2.07, 1.83, 30.47], [2.06, 11.68, 29.25], [0.03, 3.21, 28.01], [2.07, 1.57, 27.87], [0.03, 12.1, 27.71], [2.07, 3.68, 26.45], [2.07, 1.35, 25.29], [0.03, 11.91, 25.08], [0.03, 4.13, 24.88], [0.03, 1.8, 23.69], [0.03, 11.72, 22.5], [0.03, 3.92, 22.25], [2.07, 2.26, 22.06], [2.07, 12.18, 20.92], [0.02, 3.74, 19.67], [2.07, 2.05, 19.39], [0.03, 0.4, 19.38], [2.06, 4.25, 18.15]], "largest_force_eV_per_A": 0.056}, "run_times": ["structure search with the learned potential PET-MAD and D3 (64 atoms): 111 s on 16 vCPUs (AMD EPYC).", "r²SCAN+rVV10 relaxation of a slab in our DFT code, 3 runs (24 to 64 atoms): 251 to 1,850 s each on 16 vCPUs (Intel Xeon).", "r²SCAN+rVV10 single point of a slab in our DFT code, 3 runs (24 to 64 atoms): 184 to 2,916 s each on 16 vCPUs (Intel Xeon).", "r²SCAN+rVV10 relaxation of a slab in our DFT code, 2 runs (40 atoms): 101 to 124 s each on 16 vCPUs (AMD EPYC, Intel Xeon).", "r²SCAN+rVV10 single point of a slab in our DFT code, 2 runs (40 atoms): 75 to 111 s each on 16 vCPUs (Intel Xeon)."]}